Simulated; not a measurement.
{"formula": "Au5SnGe", "space_group": "P4/mmm", "property": "plasma frequency and Fermi velocity", "method": {"name": "r²SCAN", "program": "The DFT code and BoltzTraP2 26.3.1", "known_error": "In our tests on 28 metals, its plasma frequencies missed the measured ones by 13% in the median and were mostly too high, most of all in the magnets Fe and FeSn, at 1.7 and 2.6 times the measured."}, "notes": ["BoltzTraP2 interpolated the bands from 160 irreducible k-points. The sums over the Fermi surface are at 300 K, without spin–orbit coupling. The plasma frequency is Drude's, unscreened. All electrons are taken to have one mean free path λ, which isn't calculated. Correlations that make electrons heavier are left out."], "values": {"plasma_frequency_eV": 6.03, "rms_fermi_velocity_1e5_m_per_s": 9.18, "resistivity_times_mean_free_path_1e-16_ohm_m2": 13.1, "lowest_plasma_frequency_eV": 5.1, "highest_plasma_frequency_eV": 6.45, "resistivity_times_mean_free_path_along_best_axis_1e-16_ohm_m2": 11.8, "resistivity_times_mean_free_path_along_worst_axis_1e-16_ohm_m2": 16.7}, "structure": {"cell": {"a": 4.427, "c": 6.88}, "sites": [["Au", "1a", 0, 0, 0], ["Au", "4i", 0, 0.5, 0.2855], ["Sn", "1c", 0.5, 0.5, 0], ["Ge", "1b", 0, 0, 0.5]], "relaxed_in": "r²SCAN", "starting_structure": "a calculated one from the Alexandria database"}, "ground_state": {"method": "r²SCAN", "program": "dft", "energy_above_hull_meV_per_atom": 97, "magnetic_order": "none"}, "notes_on_the_results": {"notes": ["The plasma frequency is 6.45 eV in the ab plane and 5.10 along c, with a root mean square of 6.03. On their own k-mesh, these sums have 0.32 states per eV and atom at the Fermi level.", "The resistivity times λ is 11.8 × 10⁻¹⁶ Ω m² in the ab plane and 16.7 along c, with a harmonic mean of 13.1."]}, "run_times": {"this_property": ["r²SCAN single point with band energies, 2 runs (7 atoms, 384 k-points): 14 s (bands at 72 k-points) and 14 s (bands at 160 k-points) on 4 vCPUs (AMD EPYC).", "r²SCAN single point with band energies (7 atoms, 384 k-points, bands at 320 k-points): 13 s on 16 vCPUs (AMD EPYC).", "BoltzTraP2, band interpolation and Boltzmann transport, 2 runs (7 atoms, 5 bands): 11 s (72 irreducible k-points) and 13 s (160 irreducible k-points) on 4 vCPUs (AMD EPYC).", "Together these used 6.9 vCPU-minutes."]}}